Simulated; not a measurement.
{"formula": "Sr2Au3Ga5", "space_group": "Ibam", "property": "electric field gradients and quadrupole couplings", "method": {"name": "r²SCAN", "program": "dft", "known_error": "These runs use's own PAW data, which differ from the ground state's."}, "notes": ["The gradients are for atoms at rest. Vzz is the tensor's principal value of largest size. A coupling is the size of eQVzz/h, for the isotope's tabulated quadrupole moment Q (Stone, IAEA, INDC(NDS)-0833, 2021). A site's number counts its element's sites in the structure's order.", "Spin–orbit coupling is left out, which can move the gradients at and beside Au. In our tests it moved some heavy elements' by next to nothing, and Bi's in Bi₂Se₃ by over half."], "caution": "Some of these results are doubtful; see the notes after them.", "values": {"sites": {"Sr": {"Vzz_1e21_V_per_m2": 2.64, "asymmetry": 0.25, "isotope": "87Sr", "quadrupole_coupling_size_MHz": 19.4, "highest_NQR_line_MHz": 3.22}, "Au1": {"Vzz_1e21_V_per_m2": -2.69, "asymmetry": 0.41, "Vzz_axis": "along c", "isotope": "197Au", "quadrupole_coupling_size_MHz": 35.6, "highest_NQR_line_MHz": 18.3}, "Au2": {"Vzz_1e21_V_per_m2": -4.19, "asymmetry": 0.58, "Vzz_axis": "at 34° to its shortest bond (to Ga)", "isotope": "197Au", "quadrupole_coupling_size_MHz": 55.4, "highest_NQR_line_MHz": 29.2}, "Ga1": {"Vzz_1e21_V_per_m2": -2.25, "asymmetry": 0.35, "isotope": "69Ga", "quadrupole_coupling_size_MHz": 9.29, "highest_NQR_line_MHz": 4.74}, "Ga2": {"Vzz_1e21_V_per_m2": -4.54, "asymmetry": 0.09, "isotope": "69Ga", "quadrupole_coupling_size_MHz": 18.8, "highest_NQR_line_MHz": 9.4}, "Ga3": {"Vzz_1e21_V_per_m2": -1.08, "asymmetry": 0.27, "isotope": "69Ga", "quadrupole_coupling_size_MHz": 4.47, "highest_NQR_line_MHz": 2.26}}}, "structure": {"cell": {"a": 10.784, "b": 12.499, "c": 6.275}, "sites": [["Sr", "8j", 0.2451, 0.3744, 0], ["Au", "4a", 0, 0, 0.25], ["Au", "8j", 0.1258, 0.6281, 0], ["Ga", "4b", 0.5, 0, 0.25], ["Ga", "8g", 0, 0.2426, 0.25], ["Ga", "8j", 0.1361, 0.1224, 0]], "relaxed_in": "r²SCAN", "starting_structure": "a calculated one from the Alexandria database"}, "ground_state": {"method": "r²SCAN", "program": "dft", "energy_above_hull_meV_per_atom": 0, "magnetic_order": "none"}, "notes_on_the_results": {"notes": ["At Au1, a coarser mesh of k-points changes the gradient by 12%.", "At Au2, a coarser mesh of k-points changes the gradient by 12%.", "By Löwdin's projections in the DFT code, Au1's d orbitals hold 9.59 electrons, and dxy + dx²−y² − (dxz + dyz)/2 − dz² is −0.02, with z along the axis of Vzz; Au2's d orbitals hold 9.55 electrons, and dxy + dx²−y² − (dxz + dyz)/2 − dz² is 0.00, with z along the axis of Vzz. These counts move charge from anions to cations, so they compare only between sites with like neighbours, and to about 0.03 electron. A positive imbalance makes Vzz more positive, but uneven p orbitals, which aren't counted, often outweigh it.", "The gradient at Au1 and Au2 is less sure than the known error says. Those of linear gold(I) were 11 to 38% too small, and those of square-planar gold(III) up to 1.9 mm/s off, most of all where the measured one is near zero.", "At Sr, Ga1, Ga2 and Ga3, a coarser mesh of k-points may change the gradient by up to a quarter, or by 0.04 × 10²¹ V/m² where it is small."]}, "run_times": {"this_property": ["r²SCAN single point with electric field gradients (20 atoms, 500 k-points): 35 s on 16 vCPUs (Intel Xeon).", "r²SCAN single point with electric field gradients on a coarser k-mesh as a check (20 atoms, 256 k-points): 1.9 min on 4 vCPUs (Intel Xeon).", "r²SCAN single point (20 atoms, 256 k-points): 16 s on 16 vCPUs (AMD EPYC).", "Together these used 21 vCPU-minutes."]}}